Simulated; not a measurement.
{"material": "Au(001) on HfN(110) (rock salt structure)", "family": "metal films on conducting carbides and nitrides", "design": {"metal": "Au(001)", "substrate": "HfN(110)"}, "interface": "Au(001) on HfN(110) (rock salt structure)", "metal_structure": "fcc", "model": "A clean film on a clean face, at 0 K. It is strained to a common cell with at least six of its atoms to a layer, and never to a smaller one or a multiple of that, even where the two lattices match, so it usually meets the face at many different sites. The work of adhesion is the work to part them, or twice the metal's surface energy if that is less. The contact angle follows from it by the Young–Dupré equation.", "method": "r²SCAN+rVV10 with PAW at 450 eV, in the DFT code. The learned potential PET-MAD searched for the face's reconstruction and the film's placing, and DFT relaxed the lowest that it found, with the ceramic's lower half held and the film's outer layers rigid. There is no dipole correction. Each material's crystal and surface energy, and an insulator's band edges, were calculated once beforehand, and aren't among this design's timed runs.", "check_against_measurements": {"summary": "The work of adhesion was compared with published wetting, mostly read at second hand (Samsonov 1980, Xiao 1996, Nicholas 1998, Frage 2002, and others). Nearly all is of liquid drops, whose works were divided by 0.78, the median ratio of the liquids' measured tensions to the calculated surface energies. Only six pairs on these crystals were scored, too few for a verdict. Changes between Ag, Cu, Co and Ni on TiN were 0.89 J/m² off, against 1.68 for predicting none. The one change of substrate was 2.7 J/m² off, against a single doubtful angle for Co on ZrN, so the least change is supported only for a change of metal. On TiN and TiC, Ag, Cu, Co and Sn came out 0.5 to 1.2 J/m² too high. Pairs that reacted in the laboratory or were disputed were left out, though some are allowed here, such as Co on TiC. The angle was not scored, and the height is unchecked. Those six are all on the rock salt structure. Two that were found later, Cu on Mo₂C and Ag on Ti₂SnC, were missed by 0.1 and 0.2 J/m². The second was calculated to wet fully, so its value is just twice silver's surface energy. The other structures are unchecked, as are films of Sb, Bi and compounds.", "properties": {"work of adhesion": {"bar": "missed, with an error in a change of 1.30 J/m² where at most 0.45 was allowed, on 4 independent changes where 8 were needed", "least_change_taken_as_resolved": "1.5 J/m²"}}}, "caution": "Some of these results are doubtful; see the notes after them.", "work_of_adhesion_J_per_m2": 2.79, "work_to_part_J_per_m2": 2.98, "work_to_part_before_sides_relax_J_per_m2": 3.38, "work_to_part_by_PET_MAD_J_per_m2": 2.49, "given_back_as_sides_relax_J_per_m2": {"film": 0.25, "ceramic": 0.16}, "contact_angle_degrees": 0, "metal_surface_energy_J_per_m2": 1.39, "ceramic_surface_energy_mean_of_both_faces_J_per_m2": 3.13, "first_layer_above_highest_ceramic_atom_angstrom": 2.23, "first_layer_to_nearest_ceramic_atom": {"Au–N": {"least_angstrom": 2.77, "mean_angstrom": 3.15, "film_atoms": 10, "film_atoms_near_the_least": 4, "near_means_within_angstrom": 0.35}, "Au–Hf": {"least_angstrom": 2.69, "mean_angstrom": 2.86, "film_atoms": 10, "film_atoms_near_the_least": 8, "near_means_within_angstrom": 0.35}}, "in_the_top_angstrom_of_a_cell_of_the_bare_face": "1 Hf and 1 N", "area_angstrom2": 86.5, "film_principal_strains": [0.0447, -0.0151], "angle_as_laid_between_film_shortest_in_plane_bond_and_face_shortest_repeat_degrees": 27.9, "k_mesh": [4, 2, 1], "structure_relaxed_by_PET_MAD": {"cell_angstrom": [[6.385, 0.0, 0.0], [0.0, 13.545, 0.0], [0.0, 0.0, 27.714]], "elements": ["N", "N", "N", "N", "N", "N", "Hf", "Hf", "Hf", "Hf", "Hf", "Hf", "N", "N", "N", "N", "N", "N", "Hf", "Hf", "Hf", "Hf", "Hf", "Hf", "N", "N", "N", "N", "N", "N", "Hf", "Hf", "Hf", "Hf", "Hf", "Hf", "N", "N", "N", "N", "N", "N", "Hf", "Hf", "Hf", "Hf", "Hf", "Hf", "N", "N", "N", "N", "N", "N", "Hf", "Hf", "Hf", "Hf", "Hf", "Hf", "N", "N", "N", "N", "N", "N", "Hf", "Hf", "Hf", "Hf", "Hf", "Hf", "Au", "Au", "Au", "Au", "Au", "Au", "Au", "Au", "Au", "Au", "Au", "Au", "Au", "Au", "Au", "Au", "Au", "Au", "Au", "Au", "Au", "Au", "Au", "Au", "Au", "Au", "Au", "Au", "Au", "Au", "Au", "Au", "Au", "Au", "Au", "Au", "Au", "Au", "Au", "Au"], "positions_angstrom": [[6.384, 2.262, 5.567], [6.384, 6.777, 5.567], [6.384, 11.292, 5.567], [3.191, 2.262, 5.567], [3.191, 6.777, 5.567], [3.191, 11.292, 5.567], [6.384, 0.004, 5.5], [6.384, 4.519, 5.5], [6.384, 9.034, 5.5], [3.191, 0.004, 5.5], [3.191, 4.519, 5.5], [3.191, 9.034, 5.5], [1.595, 0.005, 7.036], [1.595, 4.52, 7.036], [1.595, 9.035, 7.036], [4.788, 0.005, 7.036], [4.788, 4.52, 7.036], [4.788, 9.035, 7.036], [1.594, 2.262, 6.962], [1.594, 6.777, 6.962], [1.594, 11.292, 6.962], [4.787, 2.262, 6.962], [4.787, 6.777, 6.962], [4.787, 11.292, 6.962], [0.0, 2.258, 8.647], [0.0, 6.772, 8.647], [0.0, 11.288, 8.647], [3.193, 2.258, 8.647], [3.193, 6.772, 8.647], [3.193, 11.288, 8.647], [0.0, 0.0, 8.647], [0.0, 4.515, 8.647], [0.0, 9.03, 8.647], [3.193, 0.0, 8.647], [3.193, 4.515, 8.647], [3.193, 9.03, 8.647], [1.59, 0.005, 10.25], [1.604, 4.514, 10.248], [1.594, 9.032, 10.216], [4.789, 0.007, 10.251], [4.792, 4.512, 10.25], [4.789, 9.033, 10.213], [1.595, 2.259, 10.269], [1.598, 6.764, 10.258], [1.589, 11.302, 10.261], [4.788, 2.259, 10.284], [4.789, 6.767, 10.25], [4.781, 11.299, 10.254], [6.373, 2.258, 11.956], [6.404, 6.777, 11.916], [6.375, 11.284, 11.935], [3.215, 2.256, 11.964], [3.195, 6.776, 11.922], [3.161, 11.285, 11.921], [6.375, 0.001, 11.961], [6.39, 4.511, 11.944], [6.384, 9.033, 11.89], [3.187, 0.002, 11.95], [3.204, 4.512, 11.953], [3.183, 9.031, 11.887], [1.596, -0.012, 13.268], [1.603, 4.529, 13.272], [1.591, 9.032, 13.238], [4.773, -0.015, 13.317], [4.81, 4.546, 13.31], [4.787, 9.04, 13.177], [1.604, 2.268, 13.532], [1.615, 6.821, 13.562], [1.572, 11.227, 13.583], [4.808, 2.248, 13.698], [4.81, 6.784, 13.482], [4.754, 11.256, 13.498], [8.239, 12.623, 16.042], [6.11, 10.88, 15.819], [9.668, 10.27, 15.727], [6.78, 15.12, 15.915], [10.77, 13.733, 16.02], [8.027, 18.82, 16.023], [5.47, 17.633, 16.037], [9.4, 16.283, 15.888], [6.296, 21.019, 15.72], [9.766, 20.97, 15.71], [10.083, 11.646, 18.137], [7.539, 10.196, 18.092], [4.918, 8.927, 17.831], [8.733, 14.388, 18.135], [6.219, 12.943, 18.063], [9.989, 18.445, 18.034], [7.469, 17.024, 18.125], [4.897, 15.693, 18.146], [8.658, 21.138, 18.173], [6.116, 19.718, 18.15], [8.09, 12.298, 20.164], [5.536, 10.944, 20.164], [9.367, 9.589, 20.164], [6.813, 15.007, 20.164], [10.644, 13.653, 20.164], [8.09, 19.071, 20.164], [5.536, 17.716, 20.164], [9.367, 16.362, 20.164], [6.813, 21.78, 20.164], [10.644, 20.426, 20.164], [10.006, 11.621, 22.214], [7.452, 10.267, 22.214], [4.898, 8.912, 22.214], [8.729, 14.33, 22.214], [6.175, 12.976, 22.214], [10.006, 18.394, 22.214], [7.452, 17.039, 22.214], [4.898, 15.685, 22.214], [8.729, 21.103, 22.214], [6.175, 19.748, 22.214]]}, "structure_relaxed_by_DFT": {"cell_angstrom": [[6.385, 0.0, 0.0], [0.0, 13.545, 0.0], [0.0, 0.0, 27.714]], "elements": ["N", "N", "N", "N", "N", "N", "Hf", "Hf", "Hf", "Hf", "Hf", "Hf", "N", "N", "N", "N", "N", "N", "Hf", "Hf", "Hf", "Hf", "Hf", "Hf", "N", "N", "N", "N", "N", "N", "Hf", "Hf", "Hf", "Hf", "Hf", "Hf", "N", "N", "N", "N", "N", "N", "Hf", "Hf", "Hf", "Hf", "Hf", "Hf", "N", "N", "N", "N", "N", "N", "Hf", "Hf", "Hf", "Hf", "Hf", "Hf", "N", "N", "N", "N", "N", "N", "Hf", "Hf", "Hf", "Hf", "Hf", "Hf", "Au", "Au", "Au", "Au", "Au", "Au", "Au", "Au", "Au", "Au", "Au", "Au", "Au", "Au", "Au", "Au", "Au", "Au", "Au", "Au", "Au", "Au", "Au", "Au", "Au", "Au", "Au", "Au", "Au", "Au", "Au", "Au", "Au", "Au", "Au", "Au", "Au", "Au", "Au", "Au"], "positions_angstrom": [[6.384, 2.262, 5.567], [6.384, 6.777, 5.567], [6.384, 11.292, 5.567], [3.191, 2.262, 5.567], [3.191, 6.777, 5.567], [3.191, 11.292, 5.567], [6.384, 0.004, 5.5], [6.384, 4.519, 5.5], [6.384, 9.034, 5.5], [3.191, 0.004, 5.5], [3.191, 4.519, 5.5], [3.191, 9.034, 5.5], [1.595, 0.005, 7.036], [1.595, 4.52, 7.036], [1.595, 9.035, 7.036], [4.788, 0.005, 7.036], [4.788, 4.52, 7.036], [4.788, 9.035, 7.036], [1.594, 2.262, 6.962], [1.594, 6.777, 6.962], [1.594, 11.292, 6.962], [4.787, 2.262, 6.962], [4.787, 6.777, 6.962], [4.787, 11.292, 6.962], [0.0, 2.258, 8.647], [0.0, 6.772, 8.647], [0.0, 11.288, 8.647], [3.193, 2.258, 8.647], [3.193, 6.772, 8.647], [3.193, 11.288, 8.647], [0.0, 0.0, 8.647], [0.0, 4.515, 8.647], [0.0, 9.03, 8.647], [3.193, 0.0, 8.647], [3.193, 4.515, 8.647], [3.193, 9.03, 8.647], [1.591, 0.0, 10.259], [1.604, 4.514, 10.259], [1.594, 9.03, 10.235], [4.785, 0.002, 10.263], [4.791, 4.509, 10.261], [4.788, 9.03, 10.231], [1.596, 2.257, 10.291], [1.6, 6.765, 10.279], [1.592, 11.296, 10.283], [4.791, 2.256, 10.314], [4.791, 6.762, 10.272], [4.785, 11.299, 10.275], [6.38, 2.257, 11.945], [6.4, 6.775, 11.893], [6.366, 11.286, 11.912], [3.207, 2.258, 11.948], [3.204, 6.776, 11.904], [3.172, 11.287, 11.898], [6.379, -0.001, 11.951], [6.395, 4.507, 11.935], [6.377, 9.034, 11.902], [3.178, 0.007, 11.946], [3.207, 4.514, 11.947], [3.192, 9.027, 11.898], [1.592, -0.02, 13.258], [1.601, 4.529, 13.262], [1.591, 9.036, 13.222], [4.773, -0.021, 13.298], [4.808, 4.555, 13.295], [4.786, 9.046, 13.183], [1.607, 2.278, 13.536], [1.62, 6.814, 13.547], [1.563, 11.233, 13.566], [4.802, 2.24, 13.658], [4.82, 6.759, 13.511], [4.752, 11.272, 13.524], [8.233, 12.594, 16.053], [6.112, 10.876, 15.81], [9.657, 10.253, 15.726], [6.755, 15.102, 15.878], [10.75, 13.705, 16.034], [8.002, 18.845, 16.047], [5.48, 17.627, 16.036], [9.412, 16.276, 15.865], [6.323, 21.089, 15.708], [9.779, 20.937, 15.704], [10.057, 11.637, 18.104], [7.497, 10.171, 18.064], [4.894, 8.921, 17.766], [8.721, 14.402, 18.065], [6.216, 12.94, 18.027], [9.995, 18.438, 17.988], [7.478, 17.006, 18.066], [4.896, 15.684, 18.089], [8.675, 21.142, 18.132], [6.125, 19.719, 18.095], [8.094, 12.299, 20.041], [5.54, 10.944, 20.041], [9.371, 9.59, 20.041], [6.817, 15.008, 20.041], [10.648, 13.653, 20.041], [8.094, 19.071, 20.041], [5.54, 17.717, 20.041], [9.371, 16.362, 20.041], [6.817, 21.78, 20.041], [10.648, 20.426, 20.041], [10.01, 11.621, 22.091], [7.456, 10.267, 22.091], [4.902, 8.912, 22.091], [8.733, 14.33, 22.091], [6.179, 12.976, 22.091], [10.01, 18.394, 22.091], [7.456, 17.039, 22.091], [4.902, 15.685, 22.091], [8.733, 21.103, 22.091], [6.179, 19.748, 22.091]]}, "work_of_adhesion_is_capped": "The calculated work to part is larger than the metal's own work of cohesion, so the work of adhesion is the latter. The work to part is the interface's, and a margin of under about 0.1 J/m² doesn't settle which would break first.", "notes_on_the_results": {"warnings": ["The first layer's atoms have moved sideways against one another by 0.5 Å in rms, so that layer has turned or rearranged under the rest of the film, and the results are for that structure. In PET-MAD this placing takes 2.49 J/m² to part, against a median of 2.49 for all 16.", "The ceramic's top, from which the height is taken, is at its highest Hf, and 0.25 Å above the bare face's. Of the atoms in its outer 1 Å, 5 of 6 Hf have risen by 0.11 to 0.25 Å and 2 of 6 N have sunk by 0.13 to 0.17 Å. The rest have kept their heights within 0.1 Å."]}, "run_times": ["search of a film's placings with PET-MAD (112 atoms): 73 s on 16 vCPUs (AMD EPYC).", "r²SCAN+rVV10 relaxation of a slab, 5 runs (40 to 112 atoms): 60 to 375 s each on 16 vCPUs (AMD EPYC)."]}